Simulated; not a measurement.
{"series": "H₂S splitting across the bonds of fluorosilicate glass (SiOF) with 7% F", "what_changes": "the bond", "about": "These values are gathered from the members' own records, and the series may have further members that aren't given here. A pair of members is compared in the methods that have both. The methods disagree on it if two put it in opposite orders, each by more than any stated margin, and it's otherwise too close to tell if one is within that margin. Signs are counted likewise. A percentage is null where the mean size is within the margin. Agreement between methods doesn't show that they're right.", "quantities": [{"quantity": "the lowest top over the free gas, in eV", "methods_and_checks": ["Plane-wave PAW DFT in VASP 6.6.1, at Γ, in periodic amorphous cells with no surface, which a learned potential quenched or annealed and DFT relaxed. The learned potential PET-MAD searched the bonds, and r²SCAN+rVV10 repeated a few. The other methods are single points at its structures. A molecule H–Y splits across a bond M–X, to give M–Y and X–H. It reacts, with no second one to help it, and energies have no zero-point term. A top is a path's highest saddle, and its barrier counts from the lowest minimum found before it, inside the film. A lowest value is among the few bonds that DFT repeated, and a typical one is a mean over about three near the potential's median. Energies over the free gas include the strain of making room in a cell of fixed volume, which a surface would spare, and which can outweigh the bonds' own energies in a dense film or for a large molecule. At a metal, Y usually ends among several cations, of which M is only one and needn't be the nearest, so a film's different bonds can give much the same products. In a silicate X may have no second Si, so that the reaction there cuts no bridge between two Si. These reactions missed our thin check against measurements: the lowest energies of reaction were about 1.1 eV (530%) too low, the measured ones lay between our lowest and typical ones, and one of three orders was wrong. In small molecules all four functionals put such tops about 0.2 eV (15%) under CCSD(T)'s, so their agreement doesn't bound the error. A typical value is also unsure by about 0.2 eV (11 to 27%), from the choice of bonds. In films with a metal, a harder search moved values by up to 0.4 eV (about half their size), and a large molecule's typical ones by far more."], "members": [{"member": "Si–F", "r²SCAN+rVV10": 1.46, "r²SCAN": 1.75, "rev-vdW-DF2": 1.29, "PBE0-D3(BJ)": 1.52}, {"member": "Si–O", "r²SCAN+rVV10": 1.25, "r²SCAN": 1.59, "rev-vdW-DF2": 1.2, "PBE0-D3(BJ)": 1.25}], "agreement": {"margin": 0.1, "all methods": {"on_each_member's_sign": {"agree": 2, "disagree": 0}, "on_each_pair's_order": {"agree": 0, "disagree": 0, "too_close_to_tell": 1}}, "r²SCAN against r²SCAN+rVV10": {"on_each_member's_sign": {"agree": 2, "disagree": 0}, "on_each_pair's_order": {"agree": 1, "disagree": 0}, "mean_difference": 0.315, "mean_absolute_difference_as_percent_of_the_mean_size": 23.2, "mean_absolute_difference_in_changes_between_members_as_percent_of_their_mean_size": 23.8}, "rev-vdW-DF2 against r²SCAN+rVV10": {"on_each_member's_sign": {"agree": 2, "disagree": 0}, "on_each_pair's_order": {"agree": 0, "disagree": 0, "too_close_to_tell": 1}, "mean_difference": -0.11, "mean_absolute_difference_as_percent_of_the_mean_size": 8.1, "mean_absolute_difference_in_changes_between_members_as_percent_of_their_mean_size": 57.1}, "PBE0-D3(BJ) against r²SCAN+rVV10": {"on_each_member's_sign": {"agree": 2, "disagree": 0}, "on_each_pair's_order": {"agree": 1, "disagree": 0}, "mean_difference": 0.03, "mean_absolute_difference_as_percent_of_the_mean_size": 2.2, "mean_absolute_difference_in_changes_between_members_as_percent_of_their_mean_size": 28.6}}}, {"quantity": "the barrier at the bond with the lowest top, in eV", "methods_and_checks": ["Plane-wave PAW DFT in VASP 6.6.1, at Γ, in periodic amorphous cells with no surface, which a learned potential quenched or annealed and DFT relaxed. The learned potential PET-MAD searched the bonds, and r²SCAN+rVV10 repeated a few. The other methods are single points at its structures. A molecule H–Y splits across a bond M–X, to give M–Y and X–H. It reacts, with no second one to help it, and energies have no zero-point term. A top is a path's highest saddle, and its barrier counts from the lowest minimum found before it, inside the film. A lowest value is among the few bonds that DFT repeated, and a typical one is a mean over about three near the potential's median. Energies over the free gas include the strain of making room in a cell of fixed volume, which a surface would spare, and which can outweigh the bonds' own energies in a dense film or for a large molecule. At a metal, Y usually ends among several cations, of which M is only one and needn't be the nearest, so a film's different bonds can give much the same products. In a silicate X may have no second Si, so that the reaction there cuts no bridge between two Si. These reactions missed our thin check against measurements: the lowest energies of reaction were about 1.1 eV (530%) too low, the measured ones lay between our lowest and typical ones, and one of three orders was wrong. In small molecules all four functionals put such tops about 0.2 eV (15%) under CCSD(T)'s, so their agreement doesn't bound the error. A typical value is also unsure by about 0.2 eV (11 to 27%), from the choice of bonds. In films with a metal, a harder search moved values by up to 0.4 eV (about half their size), and a large molecule's typical ones by far more."], "members": [{"member": "Si–F", "r²SCAN+rVV10": 1.86, "r²SCAN": 1.9, "rev-vdW-DF2": 1.67, "PBE0-D3(BJ)": 1.94}, {"member": "Si–O", "r²SCAN+rVV10": 1.74, "r²SCAN": 1.77, "rev-vdW-DF2": 1.63, "PBE0-D3(BJ)": 1.72}], "agreement": {"margin": 0.1, "all methods": {"on_each_member's_sign": {"agree": 2, "disagree": 0}, "on_each_pair's_order": {"agree": 0, "disagree": 0, "too_close_to_tell": 1}}, "r²SCAN against r²SCAN+rVV10": {"on_each_member's_sign": {"agree": 2, "disagree": 0}, "on_each_pair's_order": {"agree": 1, "disagree": 0}, "mean_difference": 0.035, "mean_absolute_difference_as_percent_of_the_mean_size": 1.9, "mean_absolute_difference_in_changes_between_members_as_percent_of_their_mean_size": 8.3}, "rev-vdW-DF2 against r²SCAN+rVV10": {"on_each_member's_sign": {"agree": 2, "disagree": 0}, "on_each_pair's_order": {"agree": 0, "disagree": 0, "too_close_to_tell": 1}, "mean_difference": -0.15, "mean_absolute_difference_as_percent_of_the_mean_size": 8.3, "mean_absolute_difference_in_changes_between_members_as_percent_of_their_mean_size": 66.7}, "PBE0-D3(BJ) against r²SCAN+rVV10": {"on_each_member's_sign": {"agree": 2, "disagree": 0}, "on_each_pair's_order": {"agree": 1, "disagree": 0}, "mean_difference": 0.03, "mean_absolute_difference_as_percent_of_the_mean_size": 2.8, "mean_absolute_difference_in_changes_between_members_as_percent_of_their_mean_size": 83.3}}}, {"quantity": "the lowest energy of reaction, in eV", "methods_and_checks": ["Plane-wave PAW DFT in VASP 6.6.1, at Γ, in periodic amorphous cells with no surface, which a learned potential quenched or annealed and DFT relaxed. The learned potential PET-MAD searched the bonds, and r²SCAN+rVV10 repeated a few. The other methods are single points at its structures. A molecule H–Y splits across a bond M–X, to give M–Y and X–H. It reacts, with no second one to help it, and energies have no zero-point term. A top is a path's highest saddle, and its barrier counts from the lowest minimum found before it, inside the film. A lowest value is among the few bonds that DFT repeated, and a typical one is a mean over about three near the potential's median. Energies over the free gas include the strain of making room in a cell of fixed volume, which a surface would spare, and which can outweigh the bonds' own energies in a dense film or for a large molecule. At a metal, Y usually ends among several cations, of which M is only one and needn't be the nearest, so a film's different bonds can give much the same products. In a silicate X may have no second Si, so that the reaction there cuts no bridge between two Si. These reactions missed our thin check against measurements: the lowest energies of reaction were about 1.1 eV (530%) too low, the measured ones lay between our lowest and typical ones, and one of three orders was wrong. In small molecules all four functionals put such tops about 0.2 eV (15%) under CCSD(T)'s, so their agreement doesn't bound the error. A typical value is also unsure by about 0.2 eV (11 to 27%), from the choice of bonds. In films with a metal, a harder search moved values by up to 0.4 eV (about half their size), and a large molecule's typical ones by far more."], "members": [{"member": "Si–F", "r²SCAN+rVV10": 0.79, "r²SCAN": 0.94, "rev-vdW-DF2": 0.66, "PBE0-D3(BJ)": 0.63}, {"member": "Si–O", "r²SCAN+rVV10": 0.1, "r²SCAN": 0.39, "rev-vdW-DF2": -0.01, "PBE0-D3(BJ)": 0.06}], "agreement": {"margin": 0.1, "all methods": {"on_each_member's_sign": {"agree": 1, "disagree": 0, "too_close_to_tell": 1}, "on_each_pair's_order": {"agree": 1, "disagree": 0}}, "r²SCAN against r²SCAN+rVV10": {"on_each_member's_sign": {"agree": 1, "disagree": 0, "too_close_to_tell": 1}, "on_each_pair's_order": {"agree": 1, "disagree": 0}, "mean_difference": 0.22, "mean_absolute_difference_as_percent_of_the_mean_size": 49.4, "mean_absolute_difference_in_changes_between_members_as_percent_of_their_mean_size": 20.3}, "rev-vdW-DF2 against r²SCAN+rVV10": {"on_each_member's_sign": {"agree": 1, "disagree": 0, "too_close_to_tell": 1}, "on_each_pair's_order": {"agree": 1, "disagree": 0}, "mean_difference": -0.12, "mean_absolute_difference_as_percent_of_the_mean_size": 27.0, "mean_absolute_difference_in_changes_between_members_as_percent_of_their_mean_size": 2.9}, "PBE0-D3(BJ) against r²SCAN+rVV10": {"on_each_member's_sign": {"agree": 1, "disagree": 0, "too_close_to_tell": 1}, "on_each_pair's_order": {"agree": 1, "disagree": 0}, "mean_difference": -0.1, "mean_absolute_difference_as_percent_of_the_mean_size": 22.5, "mean_absolute_difference_in_changes_between_members_as_percent_of_their_mean_size": 17.4}}}, {"quantity": "a typical top over the free gas, in eV", "methods_and_checks": ["Plane-wave PAW DFT in VASP 6.6.1, at Γ, in periodic amorphous cells with no surface, which a learned potential quenched or annealed and DFT relaxed. The learned potential PET-MAD searched the bonds, and r²SCAN+rVV10 repeated a few. The other methods are single points at its structures. A molecule H–Y splits across a bond M–X, to give M–Y and X–H. It reacts, with no second one to help it, and energies have no zero-point term. A top is a path's highest saddle, and its barrier counts from the lowest minimum found before it, inside the film. A lowest value is among the few bonds that DFT repeated, and a typical one is a mean over about three near the potential's median. Energies over the free gas include the strain of making room in a cell of fixed volume, which a surface would spare, and which can outweigh the bonds' own energies in a dense film or for a large molecule. At a metal, Y usually ends among several cations, of which M is only one and needn't be the nearest, so a film's different bonds can give much the same products. In a silicate X may have no second Si, so that the reaction there cuts no bridge between two Si. These reactions missed our thin check against measurements: the lowest energies of reaction were about 1.1 eV (530%) too low, the measured ones lay between our lowest and typical ones, and one of three orders was wrong. In small molecules all four functionals put such tops about 0.2 eV (15%) under CCSD(T)'s, so their agreement doesn't bound the error. A typical value is also unsure by about 0.2 eV (11 to 27%), from the choice of bonds. In films with a metal, a harder search moved values by up to 0.4 eV (about half their size), and a large molecule's typical ones by far more."], "members": [{"member": "Si–F", "note": "It's over 3 bonds.", "r²SCAN+rVV10": 1.74, "r²SCAN": 2.08, "rev-vdW-DF2": 1.64, "PBE0-D3(BJ)": 1.8}, {"member": "Si–O", "note": "It's over 3 bonds. M and X stay bonded at 1 of them.", "r²SCAN+rVV10": 2.11, "r²SCAN": 2.44, "rev-vdW-DF2": 2.0, "PBE0-D3(BJ)": 2.11}], "agreement": {"margin": 0.1, "all methods": {"on_each_member's_sign": {"agree": 2, "disagree": 0}, "on_each_pair's_order": {"agree": 1, "disagree": 0}}, "r²SCAN against r²SCAN+rVV10": {"on_each_member's_sign": {"agree": 2, "disagree": 0}, "on_each_pair's_order": {"agree": 1, "disagree": 0}, "mean_difference": 0.335, "mean_absolute_difference_as_percent_of_the_mean_size": 17.4, "mean_absolute_difference_in_changes_between_members_as_percent_of_their_mean_size": 2.7}, "rev-vdW-DF2 against r²SCAN+rVV10": {"on_each_member's_sign": {"agree": 2, "disagree": 0}, "on_each_pair's_order": {"agree": 1, "disagree": 0}, "mean_difference": -0.105, "mean_absolute_difference_as_percent_of_the_mean_size": 5.5, "mean_absolute_difference_in_changes_between_members_as_percent_of_their_mean_size": 2.7}, "PBE0-D3(BJ) against r²SCAN+rVV10": {"on_each_member's_sign": {"agree": 2, "disagree": 0}, "on_each_pair's_order": {"agree": 1, "disagree": 0}, "mean_difference": 0.03, "mean_absolute_difference_as_percent_of_the_mean_size": 1.6, "mean_absolute_difference_in_changes_between_members_as_percent_of_their_mean_size": 16.2}}}, {"quantity": "a typical barrier, in eV", "methods_and_checks": ["Plane-wave PAW DFT in VASP 6.6.1, at Γ, in periodic amorphous cells with no surface, which a learned potential quenched or annealed and DFT relaxed. The learned potential PET-MAD searched the bonds, and r²SCAN+rVV10 repeated a few. The other methods are single points at its structures. A molecule H–Y splits across a bond M–X, to give M–Y and X–H. It reacts, with no second one to help it, and energies have no zero-point term. A top is a path's highest saddle, and its barrier counts from the lowest minimum found before it, inside the film. A lowest value is among the few bonds that DFT repeated, and a typical one is a mean over about three near the potential's median. Energies over the free gas include the strain of making room in a cell of fixed volume, which a surface would spare, and which can outweigh the bonds' own energies in a dense film or for a large molecule. At a metal, Y usually ends among several cations, of which M is only one and needn't be the nearest, so a film's different bonds can give much the same products. In a silicate X may have no second Si, so that the reaction there cuts no bridge between two Si. These reactions missed our thin check against measurements: the lowest energies of reaction were about 1.1 eV (530%) too low, the measured ones lay between our lowest and typical ones, and one of three orders was wrong. In small molecules all four functionals put such tops about 0.2 eV (15%) under CCSD(T)'s, so their agreement doesn't bound the error. A typical value is also unsure by about 0.2 eV (11 to 27%), from the choice of bonds. In films with a metal, a harder search moved values by up to 0.4 eV (about half their size), and a large molecule's typical ones by far more."], "members": [{"member": "Si–F", "note": "It's over 3 bonds.", "r²SCAN+rVV10": 1.81, "r²SCAN": 1.85, "rev-vdW-DF2": 1.65, "PBE0-D3(BJ)": 1.86}, {"member": "Si–O", "note": "It's over 3 bonds. M and X stay bonded at 1 of them.", "r²SCAN+rVV10": 2.33, "r²SCAN": 2.34, "rev-vdW-DF2": 2.15, "PBE0-D3(BJ)": 2.29}], "agreement": {"margin": 0.1, "all methods": {"on_each_member's_sign": {"agree": 2, "disagree": 0}, "on_each_pair's_order": {"agree": 1, "disagree": 0}}, "r²SCAN against r²SCAN+rVV10": {"on_each_member's_sign": {"agree": 2, "disagree": 0}, "on_each_pair's_order": {"agree": 1, "disagree": 0}, "mean_difference": 0.025, "mean_absolute_difference_as_percent_of_the_mean_size": 1.2, "mean_absolute_difference_in_changes_between_members_as_percent_of_their_mean_size": 5.8}, "rev-vdW-DF2 against r²SCAN+rVV10": {"on_each_member's_sign": {"agree": 2, "disagree": 0}, "on_each_pair's_order": {"agree": 1, "disagree": 0}, "mean_difference": -0.17, "mean_absolute_difference_as_percent_of_the_mean_size": 8.2, "mean_absolute_difference_in_changes_between_members_as_percent_of_their_mean_size": 3.8}, "PBE0-D3(BJ) against r²SCAN+rVV10": {"on_each_member's_sign": {"agree": 2, "disagree": 0}, "on_each_pair's_order": {"agree": 1, "disagree": 0}, "mean_difference": 0.005, "mean_absolute_difference_as_percent_of_the_mean_size": 2.2, "mean_absolute_difference_in_changes_between_members_as_percent_of_their_mean_size": 17.3}}}, {"quantity": "a typical energy of reaction, in eV", "methods_and_checks": ["Plane-wave PAW DFT in VASP 6.6.1, at Γ, in periodic amorphous cells with no surface, which a learned potential quenched or annealed and DFT relaxed. The learned potential PET-MAD searched the bonds, and r²SCAN+rVV10 repeated a few. The other methods are single points at its structures. A molecule H–Y splits across a bond M–X, to give M–Y and X–H. It reacts, with no second one to help it, and energies have no zero-point term. A top is a path's highest saddle, and its barrier counts from the lowest minimum found before it, inside the film. A lowest value is among the few bonds that DFT repeated, and a typical one is a mean over about three near the potential's median. Energies over the free gas include the strain of making room in a cell of fixed volume, which a surface would spare, and which can outweigh the bonds' own energies in a dense film or for a large molecule. At a metal, Y usually ends among several cations, of which M is only one and needn't be the nearest, so a film's different bonds can give much the same products. In a silicate X may have no second Si, so that the reaction there cuts no bridge between two Si. These reactions missed our thin check against measurements: the lowest energies of reaction were about 1.1 eV (530%) too low, the measured ones lay between our lowest and typical ones, and one of three orders was wrong. In small molecules all four functionals put such tops about 0.2 eV (15%) under CCSD(T)'s, so their agreement doesn't bound the error. A typical value is also unsure by about 0.2 eV (11 to 27%), from the choice of bonds. In films with a metal, a harder search moved values by up to 0.4 eV (about half their size), and a large molecule's typical ones by far more."], "members": [{"member": "Si–F", "note": "It's over 3 bonds.", "r²SCAN+rVV10": 1.03, "r²SCAN": 1.21, "rev-vdW-DF2": 0.92, "PBE0-D3(BJ)": 0.85}, {"member": "Si–O", "note": "It's over 3 bonds. M and X stay bonded at 1 of them.", "r²SCAN+rVV10": 1.23, "r²SCAN": 1.56, "rev-vdW-DF2": 1.16, "PBE0-D3(BJ)": 1.21}], "agreement": {"margin": 0.1, "all methods": {"on_each_member's_sign": {"agree": 2, "disagree": 0}, "on_each_pair's_order": {"agree": 1, "disagree": 0}}, "r²SCAN against r²SCAN+rVV10": {"on_each_member's_sign": {"agree": 2, "disagree": 0}, "on_each_pair's_order": {"agree": 1, "disagree": 0}, "mean_difference": 0.255, "mean_absolute_difference_as_percent_of_the_mean_size": 22.6, "mean_absolute_difference_in_changes_between_members_as_percent_of_their_mean_size": 75.0}, "rev-vdW-DF2 against r²SCAN+rVV10": {"on_each_member's_sign": {"agree": 2, "disagree": 0}, "on_each_pair's_order": {"agree": 1, "disagree": 0}, "mean_difference": -0.09, "mean_absolute_difference_as_percent_of_the_mean_size": 8.0, "mean_absolute_difference_in_changes_between_members_as_percent_of_their_mean_size": 20.0}, "PBE0-D3(BJ) against r²SCAN+rVV10": {"on_each_member's_sign": {"agree": 2, "disagree": 0}, "on_each_pair's_order": {"agree": 1, "disagree": 0}, "mean_difference": -0.1, "mean_absolute_difference_as_percent_of_the_mean_size": 8.8, "mean_absolute_difference_in_changes_between_members_as_percent_of_their_mean_size": 80.0}}}]}